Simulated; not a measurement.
{"formula": "HoAu2", "space_group": "I4/mmm", "property": "relaxed structure and ground state", "method": {"name": "r²SCAN", "program": "our DFT code", "spin_orbit_shift_from": {"band gap": "r²SCAN+SOC in VASP"}, "in_general": "The crystal is relaxed with density functional theory in our DFT code, a plane-wave PAW code, using r²SCAN, a meta-GGA functional, with spin. DFT starts from a learned potential's guess (PET-MAD or PET-OMat) where that lies near the starting structure, and from the starting structure too where the guess goes far. A few collinear magnetic orders are tried wherever a moment survives, and the relaxation keeps the starting symmetry unless such an order lowers it. All this is at 0 K, for perfectly ordered crystals, without zero-point energy, spin–orbit coupling, a Hubbard U or long-range dispersion forces.", "caveats": ["Holding 4f in the core leaves false steps in formation energy. Beyond La's own error against measurement, our sesquioxides in plain r²SCAN are bound too weakly by 0.4 eV for each Pr, 0.25 for Nd and 0.1 for Sm, and too strongly by up to 0.1 for Tb to Er and 0.2 for Tm.", "The steps are smaller in alloys. The energy above competing phases mostly cancels these steps. A frozen 4f shell overstates the lanthanides' contraction. In our r²SCAN tests against measured cells, insulators' volumes were typically 2% too large with Pr or Nd and 1 to 2% too small with Dy to Tm, against 0.5% too large with Y, La or Lu.", "Our PAW files hold the 4f electrons of Ho in the core, as those of a trivalent ion, so its 4f moments and levels are left out unless a method treats that shell by name."]}, "notes": ["Ho is calculated as trivalent, with its 4f electrons held in the core, so their moment and levels are left out. Its PAW file is pslibrary's, regenerated by Quantum ESPRESSO 7.5's atomic code with an added f projector that was set by agreement with VASP.", "Holding 4f in the core leaves false steps in formation energy. Beyond La's own error against measurement, our sesquioxides in plain r²SCAN are bound too weakly by 0.4 eV for each Pr, 0.25 for Nd and 0.1 for Sm, and too strongly by up to 0.1 for Tb to Er and 0.2 for Tm. Gd's and Lu's, with 4f in the valence, are 0.15 and 0.2 too weak on that scale. The steps are smaller in alloys. The energy above competing phases mostly cancels these steps. A frozen 4f shell overstates the lanthanides' contraction. In our r²SCAN tests against measured cells, insulators' volumes were typically 2% too large with Pr or Nd and 1 to 2% too small with Dy to Tm, against 0.5% too large with Y, La or Lu."], "structure": {"cell": {"a": 3.701, "c": 8.955}, "sites": [["Ho", "2a", 0, 0, 0], ["Au", "4e", 0, 0, 0.3352]], "relaxed_in": "r²SCAN", "starting_structure": "a measured one from the Crystallography Open Database", "before_relaxation": {"space_group": "I4/mmm", "cell": {"a": 3.677, "c": 8.94}, "sites": [["Ho", "2a", 0, 0, 0], ["Au", "4e", 0, 0, 0.333]]}}, "values": {"volume_Å3_per_atom": 20.44, "density_g_per_cm3": 15.14, "band_gap_eV": 0.0, "band_gap_with_spin_orbit_eV": 0.0, "magnetic_order_without_4f_moments": "none"}, "measured": ["Measured at an unlisted temperature: a = 3.677 Å and c = 8.940 Å (Atoji, The Journal of Chemical Physics, 1972; COD 1510419). The relaxed volume is 1.5% larger. In the measured cell, the relaxed fractional coordinates put every atom within 0.02 Å of its measured place."], "notes_on_the_results": {"notes": ["Relaxed HoAu₂: space group I4/mmm, 3 atoms in the primitive cell, 20.44 Å³ per atom, 15.14 g/cm³", "Neighbours: Ho has 10 Au at 3.00 Å and 4 Ho at 3.70 Å. Au has 5 Au (1 at 2.95 and 4 at 3.03 Å) and 5 Ho at 3.00 Å.", "Formation energy: −0.962 eV per atom, from hcp Ho (space group P6_3/mmc) and fcc Au (space group Fm-3m).", "Magnetism: no moments. No lower state came from starting with parallel spins. Ho's 4f moment is left out, since its 4f electrons are held in the core.", "Band gap (r²SCAN): none, so it is a metal. The density of states at the Fermi level, averaged over about 0.1 eV, is 0.33 per eV per atom.", "In VASP's r²SCAN it is a metal with spin–orbit coupling and without it. The coupling hardly changes the density of states at the Fermi level.", "In VASP's r²SCAN the coupling raises the formation energy by 0.004 eV per atom, which would take the value in our DFT code's r²SCAN to −0.958."]}, "run_times": {"this_calculation": ["Our DFT code, r²SCAN single point, 4 runs (3 atoms): from 3 s to 5 s (both of those: 512 k-points, spin-polarised, light settings) on 4 vCPUs (AMD EPYC), summing to 16 s.", "Our DFT code, r²SCAN relaxation (3 atoms, 600 k-points, 6 steps): 6 s on 4 vCPUs (AMD EPYC).", "Our DFT code, r²SCAN relaxation (3 atoms, 3,888 k-points, 5 steps): 11 s on 16 vCPUs (Intel Xeon).", "Our DFT code, r²SCAN single point with band energies (3 atoms, 864 k-points, bands at 336 k-points): 6 s on 4 vCPUs (AMD EPYC)."]}}